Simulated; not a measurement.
{"formula": "Rb2(NH3)2C2", "space_group": "C2/m", "property": "orbital make-up of the electronic states", "method": {"name": "r²SCAN, with Löwdin's projections of the states", "program": "our DFT code", "known_error": "In our tests on 61 crystals, our DFT code and VASP agreed within 0.05 eV on a centre and 1 point on a share nine times in ten, but another choice of orbitals often changes a share by 10 to 60% of itself, and typically moves a centre by 0.1 eV, or by 0.3 for an early metal's d and 0.7 for a metal's p."}, "notes": ["Our DFT code projects the states on free atoms' orbitals, made orthogonal by Löwdin's method, and our own script averages over energy, so counts and shares are approximate.", "A shell's centre is the mean energy of the middle 80% of its filled states, over all its element's atoms, and its marks are the means around their 10% and 90% points. Its count includes its share of the bonds, so a formally empty shell has one too.", "What a shell has below the lowest energy that is counted, as in the 2s bands of N, O and F, is left out, so its count can be short.", "Energies are from the valence-band top, and states are counted down to −12 eV, or −17 for Rb 4p. A shell may have gaps between its marks, so its centre is a mean and needn't be a level. Weight in a distant band can pull a mark far out, and the centre too.", "The shares of the highest filled and the lowest empty state are means over any states that are degenerate with them. Those within 0.3 eV can differ, since a flatter band nearby can outweigh that state.", "The rest of the states lies in shells that aren't named, such as most elements' outer s, or in no orbital, as between the atoms. Most metals' empty p shells aren't projected on, so their neighbours' counts and shares take in part of that weight.", "These states are calculated without spin–orbit coupling, which would split Rb 4p.", "The remaining notes are on the crystal's structure and ground state.", "The gap in r²SCAN is typically 20 to 30% too narrow, by our tests."], "structure": {"cell": {"a": 10.759, "b": 4.92, "c": 11.516, "beta": 99.59}, "sites": [["Rb", "4i", 0.0801, 0, 0.3386], ["Rb", "4i", 0.3107, 0, 0.8998], ["C", "4i", 0.0076, 0, 0.947], ["C", "4i", 0.4507, 0, 0.4621], ["N", "4i", 0.2351, 0, 0.6258], ["N", "4i", 0.3749, 0, 0.1761], ["H", "4i", 0.2993, 0, 0.5688], ["H", "4i", 0.3919, 0, 0.2666], ["H", "8j", 0.0808, 0.3329, 0.8521], ["H", "8j", 0.1786, 0.1674, 0.6033]], "relaxed_in": "r²SCAN", "starting_structure": "a calculated one from the Materials Cloud three-dimensional crystals database, as copied in the data set Massive Atomic Diversity"}, "values": {"filled_shells": {"Rb 4p": {"electrons_per_atom": 6.0, "centre_eV": -10.54, "lower_mark_eV": -10.8, "upper_mark_eV": -10.2}, "C 2p": {"electrons_per_atom": 3.0, "centre_eV": -0.96, "lower_mark_eV": -3.4, "upper_mark_eV": -0.1}, "N 2p": {"electrons_per_atom": 4.4, "centre_eV": -5.07, "lower_mark_eV": -7.3, "upper_mark_eV": -1.9}, "H 1s": {"electrons_per_atom": 0.5, "centre_eV": -6.99, "lower_mark_eV": -7.4, "upper_mark_eV": -5.8}}, "shares_within_0.3_eV_of_the_valence_band_top_percent": {"C 2p": 63, "N 2p": 9, "H 1s": 3, "the rest": 26}, "shares_within_0.3_eV_of_the_conduction_band_bottom_percent": {"C 2p": 40, "H 1s": 22, "N 2p": 5, "the rest": 33}, "shares_of_the_highest_filled_state_percent": {"C 2p": 65, "N 2p": 6, "H 1s": 2, "the rest": 27}, "shares_of_the_lowest_empty_state_percent": {"C 2p": 39, "H 1s": 24, "N 2p": 4, "the rest": 33}}, "ground_state": {"method": "r²SCAN", "program": "our DFT code", "energy_above_hull_meV_per_atom": 188, "magnetic_order": "none"}, "notes_on_the_results": {"notes": ["The highest energy at which Rb 4p holds most of the states is −10.14 eV, and the next band begins 2.45 eV above that."]}, "run_times": {"this_property": ["Our DFT code, r²SCAN single point with density of states (24 atoms, 108 k-points, 845-point k-mesh for the density of states): 38 s on 16 vCPUs (AMD EPYC)."]}}